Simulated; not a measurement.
{"formula": "YCu2ScTe4", "space_group": "P2/m", "property": "phonon spectrum", "method": {"name": "harmonic phonons by finite displacements in r²SCAN+rVV10", "program": "The DFT code for the forces and phonopy 4.13 for the interpolation, with our own scripts for the force constants and sums", "known_error": "In our tests of r²SCAN on insulators without moments, the highest optical frequency at Γ, without any longitudinal shift, was typically 1.3% from the measured one (91 crystals) and the entropy at 298 K 1.2% (62), with nine in ten within about 6 and 4%, but one soft polar mode was 30% too low."}, "notes": ["The force constants are from frozen waves at 8 distinct wavevectors, on a superlattice that is at least 8 Å across.", "The LO–TO splitting is from Born charges and ε∞ found by perturbation theory with r²SCAN.", "The optical frequencies at Γ are without the shift of the longitudinal modes.", "On a superlattice under 10 Å across the displacements may be off by 5% or more, since it has few of the long waves on which they rest.", "The sums over the modes are given whether or not the crystal survives to each temperature, and leave out anharmonicity and thermal expansion.", "An instability between the calculated wavevectors could be missed, as could a weak one to a uniform strain.", "The Debye temperature is that of a Debye spectrum with the same mean frequency, and can lie far from the usual one, which rests on the sound waves.", "The dispersion's lines are in the reciprocal axes of the conventional cell, and run from Γ up to the wave that doubles the primitive cell. A point with * is interpolated, which is least sure for the lowest branches, and can make a real mode imaginary. At ζ = 0 the longitudinal modes have their shift for that direction. On a superlattice under 10 Å across, a low mode with * can be off by half or more, as one was in our test of HfVGe.", "Wavevectors q are in the reciprocal axes of the conventional cell.", "The values leave out spin–orbit coupling.", "The remaining notes are on the crystal's structure and ground state.", "r²SCAN+rVV10 puts Cu's and Ag's filled d levels too high, so such a compound's gap is typically 0.6 to 1.1 eV too narrow, and can close.", "With spin–orbit coupling a gap in r²SCAN+rVV10 is usually too narrow, so it needn't be nearer the real one than the gap without."], "values": {"has_imaginary_modes": false, "highest_frequency_cm-1": 237, "optical_frequencies_at_gamma_cm-1": [46, 59, 67, 74, 83, 85, 88, 96, 113, 117, 137, 146, 150, 155, 165, 173, 177, 178, 184, 197, 226], "highest_longitudinal_frequency_at_gamma_cm-1": 237, "frequencies_at_zone_boundary_cm-1": {"q = (1/2, 0, 0)": [29, 35, 40, 45, 61, 67, 70, 83, 84, 96, 96, 113, 128, 134, 135, 145, 152, 164, 173, 178, 180, 183, 197, 236], "q = (0, 0, 1/2)": [37, 40, 44, 46, 56, 64, 79, 84, 85, 85, 105, 111, 115, 141, 143, 154, 164, 166, 174, 178, 178, 190, 203, 227], "q = (1/2, 0, 1/2)": [40, 41, 42, 43, 55, 62, 68, 83, 84, 98, 111, 118, 134, 136, 140, 145, 158, 163, 174, 175, 178, 187, 191, 226], "q = (1/2, 1/2, 1/2)": [42, 49, 49, 55, 72, 76, 79, 84, 94, 96, 110, 118, 128, 136, 146, 156, 159, 170, 171, 175, 180, 183, 194, 210], "q = (0, 1/2, 0)": [44, 51, 58, 62, 69, 70, 80, 89, 95, 104, 105, 127, 141, 144, 150, 154, 158, 160, 175, 176, 176, 188, 189, 218], "q = (0, 1/2, 1/2)": [49, 54, 58, 66, 69, 69, 73, 82, 98, 98, 106, 125, 126, 131, 144, 157, 157, 171, 174, 174, 183, 184, 192, 226], "q = (1/2, 1/2, 0)": [52, 53, 66, 66, 71, 73, 80, 82, 95, 97, 106, 115, 133, 146, 150, 154, 159, 167, 174, 178, 179, 184, 191, 207]}, "dispersion_cm-1": {"(ζ, 0, 0)": {"ζ = 0": [0, 0, 0, 46, 60, 67, 74, 83, 85, 88, 96, 113, 118, 137, 146, 150, 155, 165, 173, 177, 179, 184, 204, 237], "ζ = 1/8*": [11, 13, 23, 45, 62, 67, 72, 76, 83, 94, 98, 113, 119, 135, 146, 150, 153, 165, 173, 177, 179, 184, 204, 237], "ζ = 1/4*": [21, 24, 42, 43, 61, 67, 67, 73, 83, 94, 105, 113, 122, 131, 145, 148, 152, 164, 173, 177, 179, 183, 201, 237], "ζ = 3/8*": [27, 32, 41, 48, 58, 67, 71, 77, 83, 93, 103, 113, 127, 129, 141, 145, 152, 164, 173, 178, 180, 183, 199, 236], "ζ = 1/2": [29, 35, 40, 45, 61, 67, 70, 83, 84, 96, 96, 113, 128, 134, 135, 145, 152, 164, 173, 178, 180, 183, 197, 236]}, "(0, ζ, 0)": {"ζ = 0": [0, 0, 0, 46, 59, 67, 74, 83, 85, 88, 96, 117, 120, 137, 146, 150, 155, 167, 173, 179, 184, 197, 215, 226], "ζ = 1/8*": [17, 24, 39, 54, 54, 63, 74, 83, 84, 93, 99, 119, 123, 137, 149, 149, 153, 169, 173, 180, 183, 194, 215, 220], "ζ = 1/4*": [32, 46, 48, 61, 62, 69, 72, 82, 88, 91, 113, 121, 128, 138, 147, 149, 159, 169, 170, 181, 184, 189, 204, 216], "ζ = 3/8*": [41, 47, 59, 62, 69, 70, 79, 82, 90, 99, 116, 123, 140, 140, 145, 150, 162, 165, 171, 178, 183, 187, 190, 218], "ζ = 1/2": [44, 51, 58, 62, 69, 70, 80, 89, 95, 104, 105, 127, 141, 144, 150, 154, 158, 160, 175, 176, 176, 188, 189, 218]}, "(0, 0, ζ)": {"ζ = 0": [0, 0, 0, 46, 60, 67, 74, 83, 85, 90, 96, 113, 119, 146, 146, 155, 162, 165, 173, 177, 179, 194, 210, 228], "ζ = 1/8*": [10, 12, 20, 46, 62, 67, 75, 80, 83, 87, 103, 113, 119, 140, 149, 155, 163, 165, 173, 177, 179, 193, 209, 228], "ζ = 1/4*": [21, 23, 38, 45, 64, 66, 72, 78, 84, 86, 111, 112, 119, 134, 149, 154, 164, 164, 173, 178, 179, 191, 207, 227], "ζ = 3/8*": [32, 33, 43, 49, 58, 65, 76, 81, 84, 85, 112, 112, 115, 136, 147, 154, 164, 165, 173, 178, 179, 189, 204, 227], "ζ = 1/2": [37, 40, 44, 46, 56, 64, 79, 84, 85, 85, 105, 111, 115, 141, 143, 154, 164, 166, 174, 178, 178, 190, 203, 227]}}, "density_of_states": {"bin_width_cm-1": 20, "percent_of_modes": [0, 3, 12, 15, 10, 8, 10, 12, 13, 11, 4, 1]}, "mean_frequency_cm-1": 121, "mean_frequency_by_element_cm-1": {"Y": 128, "Cu": 119, "Sc": 168, "Te": 109}, "debye_temperature_of_the_mean_frequency_K": 233, "widest_gap_cm-1": 0, "zero_point_energy_meV_per_atom": 22.6, "vibrational_free_energy_meV_per_atom": {"50 K": 21, "100 K": 15, "200 K": -11, "298 K": -49, "600 K": -209, "1000 K": -481}, "vibrational_entropy_J_per_K_mol_atoms": {"50 K": 6.7, "100 K": 17.3, "200 K": 32.2, "298 K": 41.6, "600 K": 58.8, "1000 K": 71.4}, "isochoric_heat_capacity_J_per_K_mol_atoms": {"50 K": 11.1, "100 K": 19.1, "200 K": 23.2, "298 K": 24.1, "600 K": 24.7, "1000 K": 24.9}, "isochoric_specific_heat_at_298_K_J_per_g_K": 0.25, "mean_on_site_force_constant_N_per_m": {"Y": 98, "Cu": 61, "Sc": 82, "Te": 110}, "rms_displacement_along_one_axis_at_298_K_Å": {"Y": 0.104, "Cu": 0.127, "Sc": 0.114, "Te": 0.105}, "rms_displacement_along_one_axis_at_0_K_Å": {"Y": 0.043, "Cu": 0.053, "Sc": 0.052, "Te": 0.04}, "rms_displacement_by_axis_at_298_K_Å": {"Y": {"a": 0.11, "b": 0.098, "c": 0.102}, "Cu": {"a": 0.13, "b": 0.125, "c": 0.126}, "Sc": {"a": 0.124, "b": 0.107, "c": 0.111}, "Te": {"a": 0.102, "b": 0.103, "c": 0.109}}}, "structure": {"cell": {"a": 6.823, "b": 4.247, "c": 7.403, "beta": 92.5}, "sites": [["Y", "1a", 0, 0, 0], ["Cu", "2m", 0.3754, 0, 0.3522], ["Sc", "1f", 0, 0.5, 0.5], ["Te", "2m", 0.245, 0, 0.6725], ["Te", "2n", 0.2621, 0.5, 0.1811]], "relaxed_in": "r²SCAN+rVV10", "starting_structure": "a calculated one, made by putting other elements into a structure from the Materials Project or the Crystallography Open Database and relaxing it with the learned potential PET-OMat"}, "ground_state": {"method": "r²SCAN+rVV10", "program": "dft", "energy_above_hull_meV_per_atom": 29, "magnetic_order": "none"}, "notes_on_the_results": {"notes": ["The zone's boundary is listed only where a wave doubles the cell. The softest mode there has 70% of its kinetic energy on Te and 12% on Cu, and moves the atoms mostly along c.", "The spectrum has no gap wider than 6 cm⁻¹."]}, "run_times": {"this_property": ["r²SCAN+rVV10 single point, 78 runs: from 7 s (8 atoms, 288 k-points) to 2.2 min (16 atoms, 144 k-points) on 16 vCPUs, summing to 62 min.", "r²SCAN DFPT permittivity and Born charges with their ground state (8 atoms, 180 k-points, 324-point k-mesh for the density and further k-points of its own for the field's response): 4.0 min on 4 vCPUs (Intel Xeon 6975P-C).", "phonopy, phonon spectrum and thermal properties from given force constants (8 atoms): 3 s on 4 vCPUs (AMD EPYC).", "phonopy, phonon density of states from given force constants (8 atoms): 2 s on 4 vCPUs (AMD EPYC).", "phonopy, phonon dispersion from given force constants (8 atoms): 1 s on 4 vCPUs (AMD EPYC).", "Together these used 17 vCPU-hours."]}}